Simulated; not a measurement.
{"formula": "SrCdSbH", "space_group": "P3m1", "property": "spin–orbit splittings at the band edges", "method": {"name": "r²SCAN with spin–orbit coupling", "program": "dft", "known_error": "In our tests on 11 semiconductors with no atom heavier than tellurium, r²SCAN's split-off energies were typically 5% under the measured ones (in Carrier and Wei, arXiv:cond-mat/0403409), while its gaps are usually too narrow, and its spin splittings have had only one test against measurement (Sakano et al., arXiv:1205.3005)."}, "notes": ["The bands, and so the gap, were made self-consistent with spin–orbit coupling, with no atom moved.", "Coordinates of k are in the reciprocal axes of the conventional cell.", "The remaining notes are on the crystal's structure and ground state.", "The gap in r²SCAN is typically 20 to 30% too narrow, by our tests.", "With spin–orbit coupling a gap in r²SCAN is usually too narrow, so it needn't be nearer the real one than the gap without."], "values": {"r²SCAN_gap_without_the_coupling_eV": 1.55, "r²SCAN_gap_with_the_coupling_eV": 1.35, "valence_top_at": "A", "conduction_bottom_at": "near k = (0.46, 0, 0.19)", "valence_split_off_energy_eV": 0.51, "valence_spin_splitting_meV": 0, "valence_spin_splitting_coefficient_α_eV_Å": "under 0.05", "conduction_spin_splitting_meV": 19}, "structure": {"cell": {"a": 4.659, "c": 5.134}, "sites": [["Sr", "1a", 0, 0, 0], ["Cd", "1b", "1/3", "2/3", 0.429], ["Sb", "1c", "2/3", "1/3", 0.5834], ["H", "1b", "1/3", "2/3", 0.0621]], "relaxed_in": "r²SCAN", "starting_structure": "a calculated one, made by putting other elements into a structure from the Materials Project or the Crystallography Open Database and relaxing it with the learned potential PET-OMat"}, "ground_state": {"method": "r²SCAN", "program": "dft", "energy_above_hull_meV_per_atom": 13, "magnetic_order": "none"}, "notes_on_the_results": {"notes": ["Without the coupling, the valence edge at A has three levels within 119 meV. With it, the second pair of levels there lies 144 meV lower than the first, and the third 590 meV lower. That fits one threefold level which the crystal field has split, with a split-off energy of 508 meV, though the levels' orbitals weren't examined.", "Without the coupling, the conduction edge isn't a threefold level that lies clear of the other bands, so it gets no split-off energy.", "Spins at the valence edge: the band's two branches lie within 1 meV of each other. Near A they have no splitting that is linear in k, or one with a coefficient under 0.05 eV Å. The fit gives about 0.020, which is too small to be resolved here.", "Spins at the conduction edge: the band's two branches lie 19 meV apart. The edge is a valley away from the k-points at which time reversal makes them meet, so it has no linear coefficient. Of such points the band comes nearest to the edge at A, 120 meV higher, near which its branches part by 2αk, with α of 0.47 eV Å across [0 0 1] and next to nothing along it.", "The remaining notes are on the crystal's structure and ground state.", "The crystal lies 13 meV per atom above another structure of this formula, one from Alexandria in space group R-3m."]}, "run_times": {"this_property": ["r²SCAN+SOC single point with band energies (4 atoms, 5×5×5 k-mesh, with a search for the band edges over many further k-points): 8 s on 16 vCPUs (Intel Xeon)."]}}